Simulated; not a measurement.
{"formula": "Li2TcF6", "space_group": "P-31m", "property": "band gap", "method": {"name": "HSE06, without phonons or spin–orbit coupling", "program": "dft", "known_error": "In our one test on a magnet of a 4d or 5d metal HSE06's gap was about 2 eV wider than the measured one, and in 44 magnetic insulators of 3d metals it missed by 0.7 eV on average."}, "notes": ["Whether the gap is direct is judged in the zone of the magnetic cell, which is twice as large as the crystal's primitive cell and folds its bands.", "Excitations within a partly filled d shell can absorb light far below this gap.", "The remaining notes are on the crystal's structure and ground state.", "r²SCAN can choose the wrong magnetic order, or give one to a crystal that really has none."], "structure": {"cell": {"a": 4.907, "c": 4.493}, "sites": [["Li", "2c", "1/3", "2/3", 0], ["Tc", "1b", 0, 0, 0.5], ["F", "6k", 0.3233, 0, 0.2485]], "relaxed_in": "r²SCAN", "starting_structure": "a calculated one, made by putting other elements into a structure from the Materials Project or the Crystallography Open Database and relaxing it with the learned potential PET-OMat"}, "values": {"band_gap_eV": 4.49, "gap_type": "direct", "least_direct_gap_eV": 4.49}, "ground_state": {"method": "r²SCAN", "program": "dft", "energy_above_hull_meV_per_atom": 0, "band_gap_eV": 2.85, "magnetic_order": "antiferromagnetic"}, "run_times": {"this_property": ["HSE06 single point with band energies (18 atoms, 45 k-points, bands at 5 k-points, spin-polarised): 32 s on 16 vCPUs (AMD EPYC)."]}}